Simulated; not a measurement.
{"formula": "Sr2NiPd4As3", "space_group": "P-4m2", "property": "Bader charges", "method": {"name": "r²SCAN, with Bader's analysis of the density", "program": "our DFT code", "known_error": "In our tests on over 100 crystals, our DFT code's and VASP's mean charges of an element differed by 0.01 e in the median, and by about 0.3 e at most, in perchlorates, where our DFT code's match a calculation with all the electrons."}, "notes": ["Sites are numbered by element in the order of the structure's list, and are given only where an element's atoms differ by 0.05 e or more.", "A Bader charge is not an oxidation state: in a salt it's usually smaller, and in an alloy it also counts how the atoms share the space.", "Our own script averages the atoms' charges, and gives any maximum of the density on a bond between two like atoms of a non-metal or metalloid to those atoms.", "Electrons between the atoms, as in an electride, count as an atom's unless the density has a maximum there.", "The remaining notes are on the crystal's structure and ground state.", "r²SCAN can give a metal moments that are too large, or that the real one lacks, and can choose the wrong order."], "caution": "The crystal's structure or ground state is in some doubt; see the notes after the results.", "values": {"mean_charges_e": {"Sr": 1.42, "Ni": 0.07, "Pd": -0.43, "As": -0.4}, "charges_of_unlike_sites_e": {"Pd1": -0.3, "Pd2": -0.3, "Pd3": -0.56}, "mean_basin_volumes_Å3": {"Sr": 17.9, "Ni": 14.9, "Pd": 20.0, "As": 20.8}}, "structure": {"cell": {"a": 4.384, "c": 10.047}, "sites": [["Sr", "2g", 0, 0.5, 0.2453], ["Ni", "1a", 0, 0, 0], ["Pd", "1c", 0.5, 0.5, 0.5], ["Pd", "1d", 0, 0, 0.5], ["Pd", "2g", 0, 0.5, 0.8816], ["As", "1b", 0.5, 0.5, 0], ["As", "2g", 0, 0.5, 0.6327]], "relaxed_in": "r²SCAN", "starting_structure": "a calculated one from the Alexandria database"}, "ground_state": {"method": "r²SCAN", "program": "our DFT code", "energy_above_hull_meV_per_atom": 100, "magnetic_order": "antiferromagnetic", "kind_of_order_is_decided_in_this_method": false}, "notes_on_the_results": {"notes": ["The remaining notes are on the crystal's structure and ground state.", "The magnetic order is undecided, since the lowest states are too close to rank with confidence."]}, "run_times": {"this_property": ["Our DFT code, r²SCAN single point with Bader charges (20 atoms, 256 k-points, spin-polarised): 66 s on 16 vCPUs (AMD EPYC)."]}}